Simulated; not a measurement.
{"formula": "Ta5Nb4W", "space_group": "P4/mmm", "property": "Bader charges", "method": {"name": "r²SCAN, with Bader's analysis of the density", "program": "our DFT code", "known_error": "In our tests on over 100 crystals, our DFT code's and VASP's mean charges of an element differed by 0.01 e in the median, and by about 0.3 e at most, in perchlorates, where our DFT code's match a calculation with all the electrons."}, "notes": ["Sites are numbered by element in the order of the structure's list, and are given only where an element's atoms differ by 0.05 e or more.", "A Bader charge is not an oxidation state: in a salt it's usually smaller, and in an alloy it also counts how the atoms share the space.", "Our own script averages the atoms' charges, and gives any maximum of the density on a bond between two like atoms of a non-metal or metalloid to those atoms.", "Electrons between the atoms, as in an electride, count as an atom's unless the density has a maximum there.", "The values leave out spin–orbit coupling."], "values": {"mean_charges_e": {"Ta": 0.07, "Nb": 0.11, "W": -0.79}, "charges_of_unlike_sites_e": {"Ta1": -0.1, "Ta2": -0.11, "Ta3": 0.33}, "mean_basin_volumes_Å3": {"Ta": 17.9, "Nb": 17.1, "W": 19.6}}, "structure": {"cell": {"a": 3.283, "c": 16.503}, "sites": [["Ta", "1a", 0, 0, 0], ["Ta", "2g", 0, 0, 0.2019], ["Ta", "2g", 0, 0, 0.4046], ["Nb", "2h", 0.5, 0.5, 0.1011], ["Nb", "2h", 0.5, 0.5, 0.3021], ["W", "1d", 0.5, 0.5, 0.5]], "relaxed_in": "r²SCAN", "starting_structure": "a calculated one from the Alexandria database"}, "ground_state": {"method": "r²SCAN", "program": "our DFT code", "energy_above_hull_meV_per_atom": 16, "magnetic_order": "none"}, "run_times": {"this_property": ["Our DFT code, r²SCAN single point with Bader charges (10 atoms, 484 k-points): 32 s on 4 vCPUs (AMD EPYC)."]}}